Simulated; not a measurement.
{"formula": "GdTl", "space_group": "P4/mmm", "property": "magnetic moments under pressure", "method": {"name": "r²SCAN, from cells of slightly less and more volume with the shape and atoms relaxed, at 0 K", "program": "dft", "known_error": "In our tests of r²SCAN on three strongly magnetic metals, the net moment's fall with pressure was within 12% of the measured one in two of them, but three times too small in YFe₂, and in 29 crystals whose d ln m/d ln V was 1 or more, another meta-GGA found no magnetic order in half, and typically differed by a factor of two in the rest."}, "notes": ["The values leave out spin–orbit coupling.", "The remaining notes are on the crystal's structure and ground state.", "r²SCAN can choose the wrong magnetic order in a metal."], "caution": "The crystal's structure or ground state is in some doubt; see the notes after the results.", "structure": {"cell": {"a": 3.482, "c": 4.523}, "sites": [["Gd", "1a", 0, 0, 0], ["Tl", "1d", 0.5, 0.5, 0.5]], "relaxed_in": "r²SCAN", "starting_structure": "a calculated one from the Materials Project"}, "values": {"log_moment_slope_with_log_volume": 0.07, "hydrostatic_bulk_modulus_GPa": 56.4}, "ground_state": {"method": "r²SCAN", "program": "dft", "energy_above_hull_meV_per_atom": 0, "magnetic_order": "antiferromagnetic"}, "notes_on_the_results": {"notes": ["With 2% less and more volume (steps of 0.02 in ln V), and the shape and atoms relaxed, in the same magnetic order, the pressure changes by +1.18 and −1.08 GPa, which is a bulk modulus of 56.4 GPa. Each 1% of volume changes a by 0.39% and c by 0.22%.", "The integral of the spin density's size, which is 3.94 μB per atom, changes by −0.15% when squeezed and by +0.15% when stretched, so d ln m/d ln V is 0.07.", "The remaining notes are on the crystal's structure and ground state.", "The crystal's relaxation began in space group Pm-3m with 2 atoms in the primitive cell, and didn't keep that symmetry.", "Learned potentials relaxed some other structures of this formula and put them higher, and DFT didn't calculate them, so one may still be lower."]}, "run_times": {"this_property": ["r²SCAN relaxation in a fixed cell, 7 runs (4 atoms, 1,960 k-points, spin-polarised, 1 step): 9 to 14 s each on 16 vCPUs (AMD EPYC), summing to 81 s."]}}